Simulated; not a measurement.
{"formula": "CsCuScCl5", "space_group": "C2/c", "property": "spin–orbit splittings at the band edges", "method": {"name": "r²SCAN with spin–orbit coupling", "program": "dft", "known_error": "In our tests on 11 semiconductors with no atom heavier than tellurium, r²SCAN's split-off energies were typically 5% under the measured ones (in Carrier and Wei, arXiv:cond-mat/0403409), while its gaps are usually too narrow, and its spin splittings have had only one test against measurement (Sakano et al., arXiv:1205.3005)."}, "notes": ["The bands, and so the gap, were made self-consistent with spin–orbit coupling, with no atom moved.", "The crystal has an inversion, which with time reversal keeps every level twofold, so no band's spins are split.", "The remaining notes are on the crystal's structure and ground state.", "r²SCAN binds monovalent Cu in halides too weakly against divalent Cu and the metal, by 0.3 to 0.5 eV for each Cu atom in our tests against measurement. So it makes the real CuCl, CuBr and CuI unstable, and halides with less Cu too stable.", "r²SCAN+rVV10 puts Cu's and Ag's filled d levels too high, so such a compound's gap is typically 1 to 2 eV too narrow, and can close."], "structure": {"cell": {"a": 8.573, "b": 11.494, "c": 9.466, "beta": 110.27}, "sites": [["Cs", "4e", 0, 0.3504, 0.25], ["Cu", "4e", 0, 0.6886, 0.25], ["Sc", "4a", 0, 0, 0], ["Cl", "4e", 0, 0.062, 0.25], ["Cl", "8f", 0.0968, 0.1982, 0.5966], ["Cl", "8f", 0.2088, 0.4194, 0.9322]], "relaxed_in": "r²SCAN+rVV10", "starting_structure": "a calculated one from the Alexandria database"}, "values": {"r²SCAN_gap_without_the_coupling_eV": 1.68, "r²SCAN_gap_with_the_coupling_eV": 1.64, "valence_top_at": "Γ", "conduction_bottom_at": "Γ", "valence_spin_splitting_meV": 0, "valence_spin_splitting_coefficient_α_eV_Å": 0, "conduction_spin_splitting_meV": 0, "conduction_spin_splitting_coefficient_α_eV_Å": 0}, "ground_state": {"method": "r²SCAN+rVV10", "program": "dft", "energy_above_hull_meV_per_atom": 69, "magnetic_order": "none"}, "notes_on_the_results": {"notes": ["Without the coupling, neither edge is a threefold level that lies clear of the other bands, so no split-off energy is given."]}, "run_times": {"this_property": ["r²SCAN single point (16 atoms, 24 k-points): 7 s on 4 vCPUs (AMD EPYC).", "r²SCAN single point (16 atoms, 96 k-points): 13 s on 16 vCPUs (Intel Xeon).", "r²SCAN single point with band energies (16 atoms, 24 k-points, bands at 55 k-points): 18 s on 16 vCPUs (Intel Xeon).", "r²SCAN single point with band energies (16 atoms, 24 k-points, bands at 5 k-points): 9 s on 4 vCPUs (AMD EPYC).", "r²SCAN+SOC single point with band energies (16 atoms, 24 k-points, with a search for the band edges over many further k-points): 33 s on 16 vCPUs (Intel Xeon).", "Together these used 18 vCPU-minutes."]}}